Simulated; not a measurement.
{"formula": "CsRbGeSe3", "space_group": "C2/m", "property": "effective masses", "method": {"name": "r²SCAN+rVV10 without spin–orbit coupling or phonons, as the bare bands' conductivity masses, averaged over each edge's carriers at 300 K", "program": "The DFT code and BoltzTraP2 26.3.1", "known_error": "In our tests against HSE06 with spin–orbit coupling, r²SCAN's mean masses were 8% off for the electrons of 12 semiconductors and 13% off for the holes of nine, which were mostly too light."}, "notes": ["A carrier's mass is the harmonic mean over directions.", "The distance to the next band is the least at one k-point, among the states within 0.1 eV of the edge.", "Coordinates of k are in the reciprocal axes of the conventional cell.", "The remaining notes are on the crystal's structure and ground state.", "The gap in r²SCAN+rVV10 is typically 20 to 30% too narrow, by our tests."], "structure": {"cell": {"a": 14.046, "b": 7.239, "c": 10.212, "beta": 125.55}, "sites": [["Cs", "4i", 0.1992, 0, 0.8226], ["Rb", "4i", 0.4156, 0, 0.6376], ["Ge", "4i", 0.1212, 0, 0.1883], ["Se", "4g", 0, 0.2467, 0], ["Se", "4i", 0.1143, 0, 0.4073], ["Se", "4i", 0.3037, 0, 0.2397]], "relaxed_in": "r²SCAN+rVV10", "starting_structure": "a calculated one, made by putting other elements into a structure from the Materials Project or the Crystallography Open Database and relaxing it with the learned potential PET-OMat"}, "values": {"electron_mass_mₑ": 1.2, "electron_masses_by_direction_mₑ": {"at 17° from [101]": 0.92, "along b": 0.99, "at 4° from [10−1]": 2.5}, "electron_density_of_states_mass_mₑ": 1.2, "effective_density_of_conduction_states_at_300_K_per_cm3": 3.4e+19, "conduction_bottom_at": "zone-boundary point k = (1, 0, −0.5)", "distance_to_the_next_conduction_band_eV": 0.64, "hole_mass_mₑ": 2.3, "hole_masses_by_direction_mₑ": {"along b": 1.4, "at 2° from the normal to the ab plane": 2.5, "at 2° from a": 4.9}, "hole_density_of_states_mass_mₑ": 2.5, "effective_density_of_valence_states_at_300_K_per_cm3": 9.9e+19, "valence_top_at": "Γ", "distance_to_the_next_valence_band_eV": 0.0}, "ground_state": {"method": "r²SCAN+rVV10", "program": "dft", "energy_above_hull_meV_per_atom": 0, "magnetic_order": "none"}, "run_times": {"this_property": ["r²SCAN+rVV10 single point with band energies, 5 runs (12 atoms, 30 k-points): from 11 s (bands at 44 k-points) to 28 s (bands at 265 k-points) on 16 vCPUs (AMD EPYC), summing to 1.8 min.", "BoltzTraP2, band interpolation and Boltzmann transport (12 atoms, 8 bands, 521 irreducible k-points): 5 s on 4 vCPUs (Intel Xeon).", "Together these used 29 vCPU-minutes."]}}